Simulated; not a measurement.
{"formula": "Ca7TiN6", "space_group": "Ibam", "property": "band gap under pressure", "method": {"name": "r²SCAN, from cells of slightly less and more volume with the shape and atoms relaxed, at 0 K", "program": "dft", "known_error": "In our tests of r²SCAN on nine mostly stiff crystals without moments, the gap's dE/d ln V was on average 1.0 eV from the measured one and its dE/dP 7 meV per GPa, though a soft crystal's error per GPa can be many times that."}, "notes": ["The remaining notes are on the crystal's structure and ground state.", "The gap in r²SCAN is typically 20 to 30% too narrow, by our tests."], "caution": "Some of these results are doubtful; see the notes after them.", "structure": {"cell": {"a": 6.293, "b": 11.444, "c": 12.722}, "sites": [["Ca", "4a", 0, 0, 0.25], ["Ca", "8j", 0.2212, 0.0454, 0], ["Ca", "16k", 0.1264, 0.2779, 0.1258], ["Ti", "4b", 0.5, 0, 0.25], ["N", "8j", 0.1115, 0.8429, 0], ["N", "16k", 0.189, 0.3948, 0.3236]], "relaxed_in": "r²SCAN", "starting_structure": "a calculated one from the Materials Project"}, "values": {"gap_slope_with_pressure_meV_per_GPa": 24.9, "gap_slope_with_log_volume_eV": -2.25, "least_direct_gap_slope_with_log_volume_eV": null, "hydrostatic_bulk_modulus_GPa": 90.3}, "ground_state": {"method": "r²SCAN", "program": "dft", "energy_above_hull_meV_per_atom": 27, "band_gap_eV": 1.68, "magnetic_order": "none"}, "notes_on_the_results": {"notes": ["With 2% less and more volume (steps of 0.02 in ln V), and the shape and atoms relaxed, the pressure changes by +1.88 and −1.73 GPa, which is a bulk modulus of 90.3 GPa. Each 1% of volume changes a by 0.27%, b by 0.26% and c by 0.47%.", "The r²SCAN gap changes by +42 meV when squeezed and by −48 meV when stretched, so dE/d ln V is −2.25 eV and dE/dP is 24.9 meV per GPa.", "The least direct gap changes by +33 meV when squeezed and by −61 meV when stretched. Those make no single slope. The squeezed side alone gives a dE/d ln V of −1.65 eV and the stretched side −3.05, and neither counts as a result."]}, "run_times": {"this_property": ["r²SCAN relaxation in a fixed cell, 6 runs (28 atoms, 96 k-points): from 15 s (2 steps) to 75 s (4 steps) on 16 vCPUs, summing to 3.3 min.", "r²SCAN single point with band energies, 3 runs (28 atoms, 24 k-points, bands at 40 k-points): 7 to 21 s each on 16 vCPUs (AMD EPYC), summing to 41 s.", "Together these used 64 vCPU-minutes."]}}